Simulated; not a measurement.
{"series": "on Ru(0001), with a quarter layer of O in hcp hollows (2×2): TiL₄ dissociates at its bond to L", "what_changes": "the ligand L", "about": "These values are gathered from the members' own records, and the series may have further members that aren't given here. A pair of members is compared in the methods that have both. The methods disagree on it if two put it in opposite orders, each by more than any stated margin, and it's otherwise too close to tell if one is within that margin. Signs are counted likewise. A percentage is null where the mean size is within the margin. Agreement between methods doesn't show that they're right.", "quantities": [{"quantity": "the saddle's energy from the gas, in eV", "methods_and_checks": ["Plane-wave PAW DFT on slabs in the DFT code, with no zero-point terms. A learned potential proposed the structures, r²SCAN+rVV10 converged them, and any other method is a single point on those. This sort of step missed our check against measurements. Against 10 barriers from the gas to the dissociation of H₂, CH₄ and NH₃ on elemental metals, derived from experiments, r²SCAN+rVV10 was off by 0.34 eV on average (55% of their mean size), and too low in 9. Of 24 differences over 0.3 eV between those cases, r²SCAN+rVV10 had the right sign in 24, and was off by 0.26 eV (35%) on average. Most of the references are for a rigid face, where ours relaxes. That of H₂ on Ru is on the way in from the gas, where ours is a later saddle. No precursor was checked. RPBE has no dispersion term, so can put a state that dispersion binds, as it does a large adsorbed molecule, far too high. The methods' agreement is therefore also counted without it."], "members": [{"member": "Cl", "note": "Its own record lists a doubt. Its saddle is very loose, or another motion's.", "r²SCAN+rVV10": -2.53, "rev-vdW-DF2": -2.06, "RPBE": -0.09}, {"member": "NMe₂", "note": "Its own record lists a doubt. Its path starts with one bond already parted, for which no saddle was located.", "r²SCAN+rVV10": -2.46, "rev-vdW-DF2": -1.94, "RPBE": 1.44}], "agreement": {"margin": 0.03, "all methods but RPBE": {"on_each_member's_sign": {"agree": 2, "disagree": 0}, "on_each_pair's_order": {"agree": 1, "disagree": 0}}, "all methods": {"on_each_member's_sign": {"agree": 1, "disagree": 1}, "on_each_pair's_order": {"agree": 1, "disagree": 0}}, "rev-vdW-DF2 against r²SCAN+rVV10": {"on_each_member's_sign": {"agree": 2, "disagree": 0}, "on_each_pair's_order": {"agree": 1, "disagree": 0}, "mean_difference": 0.495, "mean_absolute_difference_as_percent_of_the_mean_size": 19.8, "mean_absolute_difference_in_changes_between_members_as_percent_of_their_mean_size": 71.4}, "RPBE against r²SCAN+rVV10": {"on_each_member's_sign": {"agree": 1, "disagree": 1}, "on_each_pair's_order": {"agree": 1, "disagree": 0}, "mean_difference": 3.17, "mean_absolute_difference_as_percent_of_the_mean_size": 127.1, "mean_absolute_difference_in_changes_between_members_as_percent_of_their_mean_size": 2085.7}}}]}